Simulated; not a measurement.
{"formula": "VNi2Ru", "space_group": "P4/mmm", "property": "magnetocrystalline anisotropy and orbital moments", "method": {"name": "r²SCAN with spin–orbit coupling, in the projected form, by second variation, summed by tetrahedra, without the spins' canting", "program": "dft", "known_error": "On 20 ferromagnetic metals in our tests, given their measured structures and orders, it had the measured easy direction for 16 and the anisotropy constant within a factor of two for 10, but another order can reverse its sign. r²SCAN has no unique form for spins that can tilt. On 60 random magnets with small cells, in the DFT code but with smearing, older PAW data and coarser k-meshes, the spin–orbit part in its multicollinear form, which we trust less, differed from the projected form's by a median of 21%, and had the other sign for 6."}, "notes": ["In the calculated order, spins are opposed in all of the Ru–V pairs at 2.49 Å and in none of the Ni–Ru pairs at 2.59 Å. The real crystal's pattern can be another.", "The anisotropy is for 0 K, and includes the dipolar energy. We haven't tested the orbital moments against measurements."], "caution": "Some of these results are doubtful; see the notes after them.", "values": {"anisotropy_constant_MJ_per_m3": -0.029, "anisotropy_energy_meV_per_magnetic_atom": -0.0021, "easy_plane_at_right_angles_to": "c", "direction_is_clear_of_the_k_point_error": false, "spin_magnetisation_T": 0.18, "orbital_moments_μB": {"spins along c": {"V": -0.008, "Ni": 0.027, "Ru": 0.018}, "spins along a": {"V": -0.005, "Ni": 0.023, "Ru": 0.013}}}, "structure": {"cell": {"a": 3.521, "c": 3.797}, "sites": [["V", "1a", 0, 0, 0], ["Ni", "2e", 0, 0.5, 0.5], ["Ru", "1c", 0.5, 0.5, 0]], "relaxed_in": "r²SCAN", "starting_structure": "a calculated one from the Alexandria database"}, "ground_state": {"method": "r²SCAN", "program": "dft", "energy_above_hull_meV_per_atom": 4, "magnetic_order": "ferrimagnetic"}, "notes_on_the_results": {"notes": ["Spin–orbit coupling is added to the collinear state by second variation. In r²SCAN the spin moments within atomic spheres are V −0.30, Ni 0.43, Ru 0.30 μB. The magnetic atoms are taken to be those of V, Ni and Ru.", "The spins come out lying in the plane at right angles to c. Along c they cost 0.0021 meV per magnetic atom more, so K = −0.0287 MJ/m³, to within about 0.0153 from the k-points and how they are summed. K is too near its error, so which direction is easier isn't settled.", "In meV per magnetic atom, the energy along a less that along c is made of −0.0005 from spin–orbit coupling in second variation with smearing, −0.0012 from removing the smearing and −0.0004 from the dipolar fields between the atoms (without a sample's shape). Half the change in each element's spin–orbit energy is V +0.0026, Ni −0.0005, Ru −0.0028. That splits what two elements cause together equally between them, and would add up to the first part if second order were exact. The shares leave out what removing the smearing adds, so they are at best a rough guide to which element causes the anisotropy.", "Orbital moments are means over a site's atoms, projected on orthogonalised (Löwdin) atomic orbitals, in second variation, and positive where parallel to the atom's spin.", "The anisotropy field 2|K|/M would be 0.396 T, but no field, magnetic hardness or energy product is given as a value, since K's sign isn't settled.", "The elements' parts nearly cancel, so second variation may be far off a self-consistent result.", "The dipolar part is summed over the spin density of the run without spin–orbit coupling. It leaves out each atom's field on itself, taking an atom to be all the points that lie nearest to it. With touching spheres as the atoms, it would be −0.0003 meV per magnetic atom, in place of −0.0004.", "In its projected form, r²SCAN sees the spin density only along the direction that is being tested, so a tilt of the spins away from that direction has no exchange field. Symmetry lets the spins cant when they lie along some of these directions. The projected form leaves out the energy of that canting, which can exceed the whole anisotropy, and reverse its sign.", "The finest k-mesh has 6,912 points. The directions' energies are summed on it by tetrahedra, which have no smearing but converge more slowly with the k-mesh. The density, the spin and orbital moments and the elements' shares have a Gaussian smearing of 0.1 eV. The PAW data and the cutoff, of 528 eV, are the defaults of the DFT code.", "The remaining notes are on the crystal's structure and ground state.", "DFT often gives a metal weak moments that the real one lacks, so this one's may not be real."]}, "run_times": {"this_property": ["r²SCAN single point (4 atoms, 864 k-points, spin-polarised): 18 s on 4 vCPUs (Intel Xeon).", "NumPy and SciPy, dipolar sum over the spin density: 2 s on 4 vCPUs (Intel Xeon).", "r²SCAN single point with force-theorem magnetic anisotropy, continued from the converged state (4 atoms, 864 k-points, 6,912-point k-mesh for the non-self-consistent bands, spin-polarised): 2.2 min on 4 vCPUs (Intel Xeon).", "Together these used 10 vCPU-minutes."]}}